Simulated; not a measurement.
{"formula": "KAlH2", "space_group": "Cmcm", "property": "effective masses", "method": {"name": "r²SCAN without spin–orbit coupling or phonons, as the bare bands' conductivity masses, averaged over each edge's carriers at 300 K", "program": "The DFT code and BoltzTraP2 26.3.1", "known_error": "In our tests against HSE06 with spin–orbit coupling, r²SCAN's mean masses were 8% off for the electrons of 12 semiconductors and 13% off for the holes of nine, which were mostly too light."}, "notes": ["A carrier's mass is the harmonic mean over directions.", "The distance to the next band is the least at one k-point, among the states within 0.1 eV of the edge.", "Values are capped at 50 mₑ. A heavier mass is only rough, and the interpolation's noise can make it far too light.", "The remaining notes are on the crystal's structure and ground state.", "The gap in r²SCAN is typically 20 to 30% too narrow, by our tests."], "values": {"electron_mass_mₑ": 0.3, "electron_masses_by_direction_mₑ": {"along c": 0.12, "along a": 0.76, "along b": 1.6}, "electron_density_of_states_mass_mₑ": 0.5, "effective_density_of_conduction_states_at_300_K_per_cm3": 9e+18, "conduction_bottom_at": "Γ", "distance_to_the_next_conduction_band_eV": 0.73, "hole_mass_mₑ": 0.37, "hole_masses_by_direction_mₑ": {"along c": 0.12, "along b": "over 50", "along a": "over 50"}, "hole_density_of_states_mass_mₑ": 5.9, "effective_density_of_valence_states_at_300_K_per_cm3": 3.6e+20, "valence_top_at": "Γ", "distance_to_the_next_valence_band_eV": 1.72}, "structure": {"cell": {"a": 5.435, "b": 12.145, "c": 4.678}, "sites": [["K", "4c", 0, 0.1527, 0.25], ["Al", "4c", 0, 0.4472, 0.25], ["H", "8g", 0.2327, 0.3575, 0.25]], "relaxed_in": "r²SCAN", "starting_structure": "a calculated one from the Open Quantum Materials Database"}, "ground_state": {"method": "r²SCAN", "program": "dft", "energy_above_hull_meV_per_atom": 10, "magnetic_order": "none"}, "notes_on_the_results": {"notes": ["Holes, whose edge lies at Γ: 0.12 mₑ along c, 290 along b and 610 along a, with a harmonic mean of 0.37. Their density-of-states mass, with all bands and valleys, is 5.86 mₑ. At the edge's own wavevector, the next band lies 2.30 eV lower. Among the states within 0.1 eV of the edge, that vertical distance falls to about 1.72 eV."]}, "run_times": {"this_property": ["r²SCAN single point with band energies, 2 runs (8 atoms, 75 k-points): 3 s (bands at 1 k-point) and 4 s (bands at 68 k-points) on 4 vCPUs (AMD EPYC).", "r²SCAN single point with band energies, 5 runs (8 atoms, 75 k-points): from 5 s to 7 s (both of those: bands at 253 k-points) on 16 vCPUs (Intel Xeon), summing to 28 s.", "BoltzTraP2, band interpolation and Boltzmann transport (8 atoms, 3 bands, 789 irreducible k-points): 24 s on 4 vCPUs (Intel Xeon).", "Together these used 9.5 vCPU-minutes."]}}